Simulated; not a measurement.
{"formula": "SrBi3Fe3TiO12", "space_group": "R3", "property": "dielectric response", "method": {"name": "r²SCAN+U (U = 2.5 eV on Fe and 1.4 eV on Ti) finite displacements for the vibrations and the Born charges, by forces and Berry phases, and HSE06 perturbation theory for the electronic permittivity, at 0 K, in its magnetic order", "program": "dft", "known_error": "In our tests of this method on magnetic insulators in which HSE06 gave a value, most of them with a U, the electronic permittivity was typically 5% from the measured one (12 crystals, whose mean errors reached 10%), and the static one typically 7% (15, many measured at room temperature, whose mean errors reached 21%)."}, "notes": ["Perturbation theory here doesn't take r²SCAN with spin, so the electronic permittivity is HSE06's, on the same structure.", "r²SCAN can greatly overstate the polar distortion of a salt of Pb or Bi, and the frequencies and the static permittivity may then be well off.", "The indices and the reflectance, at normal incidence, hold well below the gap and above the vibrations, and the polarisability is by Clausius and Mossotti's relation. A single permittivity is a mean over directions, and the single index and the reflectance follow from the mean electronic permittivity. The principal indices are listed lowest first, and the birefringence is their spread.", "Tensors have x along a and y in the plane of a and b, and a Born tensor is that of the atom at its site's listed position, with a row for each direction of the field. An element's sites are numbered in the structure's order.", "The listed frequencies are harmonic, at Γ and transverse, with each degenerate set given once. Stability away from Γ wasn't calculated.", "The static permittivity is for a cell that keeps its shape, so it leaves out any part from a piezoelectric strain.", "The values leave out spin–orbit coupling.", "The remaining notes are on the crystal's structure and ground state.", "In our tests on oxides, the gap in r²SCAN with a U missed measured ones by 0.5 eV on average, and was about as often too wide as too narrow.", "r²SCAN+U can choose the wrong magnetic order, or give one to a crystal that really has none."], "structure": {"cell": {"a": 5.583, "c": 27.643}, "sites": [["Sr", "3a", 0, 0, -0.0003], ["Bi", "3a", 0, 0, 0.2378], ["Bi", "3a", 0, 0, 0.4873], ["Bi", "3a", 0, 0, 0.7373], ["Fe", "3a", 0, 0, 0.1281], ["Fe", "3a", 0, 0, 0.3762], ["Fe", "3a", 0, 0, 0.8796], ["Ti", "3a", 0, 0, 0.6237], ["O", "9b", 0, 0.5632, 0.2592], ["O", "9b", 0.1088, 0.3507, 0.8448], ["O", "9b", 0.1145, 0.7676, 0.0932], ["O", "9b", 0.1272, 0.3556, 0.3441]], "relaxed_in": "r²SCAN+U (U = 2.5 eV on Fe and 1.4 eV on Ti)", "starting_structure": "a calculated one from the Materials Project"}, "values": {"static_permittivity": 44.3, "electronic_permittivity": 5.84, "ionic_permittivity": 38.4, "refractive_index": 2.42, "principal_refractive_indices": [2.33, 2.458, 2.458], "birefringence": 0.128, "reflectance_below_the_gap": 0.172, "electronic_polarisability_Å3_per_formula_unit": 36.6, "static_permittivity_tensor": [[53.3, 0, 0], [0, 53.3, 0], [0, 0, 26.1]], "electronic_permittivity_tensor": [[6.04, 0, 0], [0, 6.04, 0], [0, 0, 5.43]], "born_charges_e": [{"site": "Sr", "mean": 2.7, "tensor": [[2.7, -0.03, 0], [0.03, 2.7, 0], [0, 0, 2.69]]}, {"site": "Bi1", "mean": 4.68, "tensor": [[4.92, -0.15, 0], [0.15, 4.92, 0], [0, 0, 4.19]]}, {"site": "Bi2", "mean": 4.6, "tensor": [[4.82, -0.19, 0], [0.19, 4.82, 0], [0, 0, 4.16]]}, {"site": "Bi3", "mean": 4.49, "tensor": [[4.74, -0.03, 0], [0.03, 4.74, 0], [0, 0, 3.98]]}, {"site": "Fe1", "mean": 3.84, "tensor": [[4.09, 0.09, 0], [-0.09, 4.09, 0], [0, 0, 3.34]]}, {"site": "Fe2", "mean": 4.0, "tensor": [[4.27, 0.26, 0], [-0.26, 4.27, 0], [0, 0, 3.47]]}, {"site": "Fe3", "mean": 4.34, "tensor": [[4.83, 0.02, 0], [-0.02, 4.83, 0], [0, 0, 3.38]]}, {"site": "Ti", "mean": 5.64, "tensor": [[5.38, 0.2, 0], [-0.2, 5.38, 0], [0, 0, 6.18]]}, {"site": "O1", "mean": -2.97, "tensor": [[-3.88, -0.31, -1.29], [-0.29, -2.54, -0.24], [-1.35, -0.11, -2.51]]}, {"site": "O2", "mean": -2.83, "tensor": [[-2.7, -0.24, -0.56], [-0.07, -3.34, 0.08], [-0.55, 0.18, -2.47]]}, {"site": "O3", "mean": -2.81, "tensor": [[-3.28, 0.43, -0.17], [0.22, -2.69, -0.52], [-0.05, -0.6, -2.46]]}, {"site": "O4", "mean": -2.81, "tensor": [[-1.69, -0.15, -0.23], [-0.02, -3.72, 0.3], [-0.15, 0.61, -3.03]]}], "infrared_active_frequencies_cm-1": [55, 65, 99, 101, 104, 122, 146, 157, 179, 213, 213, 231, 232, 245, 249, 255, 267, 269, 280, 292, 303, 318, 331, 336, 363, 374, 407, 435, 445, 465, 478, 515, 517, 546, 547, 636, 670, 752], "permittivity_that_each_adds": [0.22, 3.74, 0.03, 0.05, 10.2, 0.04, 6.39, 2.47, 0.11, 0.44, 0.31, 0.0, 0.04, 0.0, 5.68, 0.73, 0.03, 1.72, 0.59, 0.6, 1.64, 0.96, 0.21, 0.71, 0.13, 0.13, 0.03, 0.09, 0.06, 0.01, 0.0, 0.02, 0.47, 0.11, 0.4, 0.0, 0.02, 0.03], "other_optical_frequencies_cm-1": [], "highest_polar_longitudinal_frequency_cm-1": 766}, "ground_state": {"method": "r²SCAN+U", "program": "dft", "energy_above_hull_meV_per_atom": 17, "magnetic_order": "antiferromagnetic"}, "notes_on_the_results": {"notes": ["Of the 38.4 that the ions add to the mean permittivity, 10.2 comes from the vibration at 104 cm⁻¹ (kinetic energy 44% Bi, 26% O and 18% Sr), 6.39 from that at 146 cm⁻¹ (48% Sr, 31% O and 12% Fe) and 5.68 from that at 249 cm⁻¹ (58% Fe and 38% O). The lowest vibration that adds 0.1 or more is at 55 cm⁻¹ (86% Bi), and adds 0.22. The polar vibrations' mean frequency, weighted by what each adds and taken over inverse squares, is 124 cm⁻¹.", "The lowest optical vibration's kinetic energy is 86% Bi, and the highest one's 95% O.", "For comparison, the crystal was relaxed again and calculated wholly in PBEsol, with a U of 3.5 eV on Fe. Its volume there is 1.6% smaller. Its gap on the k-mesh is then 2.02 eV. That gives a mean electronic permittivity of 7.54 and a static one of 45.4, with the lowest vibration at 59 cm⁻¹. That relaxation, and any run in PBEsol with phonons or Berry phases, count in this record's times, but not in its values."]}, "run_times": {"this_property": ["r²SCAN+U finite-difference Γ-point phonons with their ground state (40 atoms, 49 k-points, spin-polarised): 52 min on 16 vCPUs (AMD EPYC).", "r²SCAN+U single point with Berry-phase polarisation, 41 runs (40 atoms, 6×6×6 k-mesh, spin-polarised): 96 s to 8.9 min each on 16 vCPUs, summing to 2.7 h.", "HSE06 single point (40 atoms, 16 k-points, spin-polarised): 75 s on 16 vCPUs (AMD EPYC).", "HSE06 DFPT permittivity and Born charges with their ground state (40 atoms, 16 k-points, further k-points of its own for the field's response, spin-polarised): 27 min on 32 vCPUs (Intel Xeon).", "PBEsol+U single point (40 atoms, 16 k-points, spin-polarised): 34 s on 4 vCPUs (Intel Xeon).", "PBEsol+U single point (40 atoms, 98 k-points, spin-polarised): 25 s on 16 vCPUs (AMD EPYC).", "PBEsol+U relaxation (40 atoms, 16 k-points, spin-polarised, 7 steps): 17 s on 16 vCPUs (Intel Xeon).", "PBEsol+U single point with band energies, 2 runs (40 atoms, 98 k-points, spin-polarised): 40 s (bands at 31 k-points) and 60 s (bands at 25 k-points) on 16 vCPUs (AMD EPYC).", "PBEsol+U DFPT Γ-point phonons, permittivity and Born charges with their ground state (40 atoms, 49 k-points, further k-points of its own for the field's response, spin-polarised): 8.8 min on 16 vCPUs (AMD EPYC).", "Together these used 76 vCPU-hours."]}}